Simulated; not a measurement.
{"material": "amorphous Y₀.₉Ta₀.₁O₁.₆ on monolayer MoSe₂", "family": "amorphous insulators on monolayer channels", "design": {"channel": "MoSe2", "host": "Y", "guest": "Ta", "share": 0.1, "nitrogen": 0}, "what": "one periodic stack of amorphous Y₀.₉Ta₀.₁O₁.₆ and monolayer MoSe₂, with two interfaces", "formula": "Mo12Ta4Y40H8O74Se24", "method": "A stack is periodic, with one perfect trigonal prismatic sheet of 12 formula units between the two faces of a film of the insulator. The film was melted and quenched alone by the learned potential PET-MAD, with every mass set to 25 u, and four hydrogens on each face, which extra anions balance (two H₂O in an oxide). Restraints kept it within 21 Å, the anions apart, and each hydrogen on an anion near its face. That potential, with D3's dispersion, laid the sheet on the film and set the stack's height. Then r²SCAN+rVV10 relaxed its atoms for up to about eight steps at Γ, and r²SCAN at one other k-point lined up the sheet and the film's middle by the potentials at their atoms. The insulator's edges are medians over 6 cells of the glass alone, which PET-MAD quenched and r²SCAN relaxed. They are from PBE0 with 1/ε∞ of exact exchange, in one snapshot of PET-MAD's zero-point and 300 K vibrations. The sheet is cut from the 2H crystal, as r²SCAN+rVV10 relaxes that. Its edges are the free sheet's in HSE06, each moved as spin–orbit coupling moves r²SCAN's. The code is our DFT code, but for the crystal, the spin–orbit shifts and the glass's ε∞, which are VASP's.", "check_against_measurements": {"summary": "This method failed its check, against 20 barriers for holes by photoemission on MoS₂ and WS₂ of one or more layers. A change of insulator was 1.31 eV off (root mean square), where 0.5 was allowed and predicting no change gives 1.28. The values were 1.0 eV off, and the worst, one each of TiO₂ and ZnO, 2.5 eV. Three changes of channel on silica were 0.95 eV off, against 0.57. Six conduction edges by internal photoemission were from 0.4 eV too low to 1.4 eV too high. These figures are from before hydrogen was tethered to the anions in the melt. The channel's gap, which the barrier for electrons subtracts, is unchecked, as are the density, the permittivity and the bonds.", "properties": {}}, "caveats": ["The barriers rest on the dipoles of the film's faces, which the potential and the assumed amount of hydrogen set, and the standard errors leave that out. The potential feels no long-range field, and nothing keeps a film unpolarised. So a stack's barriers are for the film's middle, between faces whose own can differ by 2 eV. An insulator that is grown on a sheet may meet it quite differently, and its screening of the sheet's gap isn't included.", "A stack has a gap if r²SCAN gives it over 0.3 eV at its one k-point. The others are averaged in, and the mean is unsound if they are the majority.", "By our own rule, a cell is partly crystallised if its cations' strongest Bragg peak is over half a perfect crystal's. Glassy ones have 0.15 to 0.4 of it, and some lie between.", "The hybrid's gaps of these glasses can miss those of real films by about 2 eV either way. Silica's is 9.9 eV against a measured 8.9 (Afanas'ev and Stesmans, 2000).", "The quick quench leaves defects in some films, such as molecules of water, or silicon with under four anions."], "this_stack": {"electron_barrier_ev": 2.953, "hole_barrier_ev": 0.98, "r2scan_gap_at_one_k_point_ev": 1.535}, "mean_of_all_stacks": {"electron_barrier_ev": 2.909, "hole_barrier_ev": 1.024, "percent_with_a_gap": 100.0}, "partly_crystallised": false, "strongest_bragg_peak_of_the_cations": 0.241, "closest_pair_across_without_hydrogen": {"atoms": "Se–O", "angstrom": 2.71}, "hydrogens_on_no_anion": 0, "oxygens_with_two_or_more_hydrogens": 0, "quench_ps": 14.7, "structure_from_learned_potential": {"lattice_angstrom": [[11.46, 0.0, 0.0], [-5.73, 9.924, 0.0], [0.0, 0.0, 23.513]], "sites_fractional": [["Mo", 0.1708, 0.6683, 0.063], ["Se", 0.8378, 0.3334, 0.9915], ["Se", 0.8396, 0.3348, 0.1325], ["Mo", 0.3366, 0.9992, 0.0629], ["Se", 0.0056, 0.6688, 0.9919], ["Se", 0.0044, 0.6676, 0.1335], ["Mo", 0.1704, 0.1663, 0.0626], ["Se", 0.8334, 0.8328, 0.995], ["Se", 0.838, 0.834, 0.1334], ["Mo", 0.3375, 0.5001, 0.0636], ["Se", 0.0034, 0.1658, 0.9916], ["Se", 0.0039, 0.1674, 0.1328], ["Mo", 0.5031, 0.8336, 0.0641], ["Se", 0.1727, 0.5018, 0.9923], ["Se", 0.1693, 0.5004, 0.133], ["Mo", 0.5041, 0.3323, 0.063], ["Se", 0.1706, 0.0002, 0.9922], ["Se", 0.1705, 0.0006, 0.1334], ["Mo", 0.6682, 0.6653, 0.0643], ["Se", 0.3382, 0.334, 0.9925], ["Se", 0.3368, 0.333, 0.1329], ["Mo", 0.836, 0.0016, 0.0637], ["Se", 0.5026, 0.6663, 0.9942], ["Se", 0.502, 0.6657, 0.1343], ["Mo", 0.6718, 0.1678, 0.063], ["Se", 0.3389, 0.8338, 0.9926], ["Se", 0.3357, 0.8337, 0.1342], ["Mo", 0.8406, 0.5016, 0.0624], ["Se", 0.504, 0.1662, 0.9924], ["Se", 0.5047, 0.1654, 0.1323], ["Mo", 0.005, 0.8336, 0.0631], ["Se", 0.6708, 0.5002, 0.9935], ["Se", 0.6729, 0.4987, 0.1325], ["Mo", 0.0045, 0.3337, 0.062], ["Se", 0.6691, 0.0004, 0.9937], ["Se", 0.6706, 0.0018, 0.1342], ["O", 0.5238, 0.4567, 0.4438], ["Ta", 0.3476, 0.9359, 0.8022], ["O", 0.8919, 0.916, 0.6547], ["O", 0.0298, 0.5267, 0.5768], ["Y", 0.0657, 0.1563, 0.3378], ["O", 0.898, 0.5738, 0.8328], ["O", 0.9249, 0.7061, 0.6114], ["Y", 0.9438, 0.8095, 0.526], ["O", 0.4111, 0.2251, 0.2538], ["Y", 0.8938, 0.9974, 0.7392], ["Y", 0.7443, 0.5122, 0.4384], ["O", 0.2734, 0.7691, 0.5433], ["Y", 0.6739, 0.0913, 0.7855], ["O", 0.8169, 0.4117, 0.2668], ["O", 0.7056, 0.0585, 0.4047], ["Y", 0.7833, 0.9282, 0.4389], ["O", 0.8816, 0.9478, 0.3433], ["O", 0.7271, 0.5422, 0.3448], ["Ta", 0.9766, 0.3413, 0.5586], ["O", 0.3072, 0.6699, 0.4292], ["O", 0.4919, 0.1933, 0.3586], ["O", 0.8027, 0.3924, 0.38], ["O", 0.914, 0.8396, 0.8694], ["O", 0.8113, 0.0222, 0.8205], ["Y", 0.113, 0.6365, 0.484], ["O", 0.8379, 0.1729, 0.5255], ["Y", 0.7677, 0.6871, 0.6707], ["O", 0.1445, 0.3403, 0.5647], ["Y", 0.9982, 0.3631, 0.2624], ["O", 0.8741, 0.3036, 0.7883], ["O", 0.3535, 0.0404, 0.7373], ["O", 0.2306, 0.2758, 0.8427], ["O", 0.6192, 0.1937, 0.711], ["O", 0.4765, 0.8891, 0.7455], ["Y", 0.0879, 0.1535, 0.513], ["O", 0.0089, 0.4059, 0.4811], ["O", 0.0252, 0.629, 0.3912], ["O", 0.0657, 0.2118, 0.7463], ["O", 0.0674, 0.5884, 0.2769], ["Y", 0.0294, 0.8067, 0.7989], ["O", 0.2586, 0.852, 0.3633], ["Y", 0.8966, 0.2741, 0.4052], ["O", 0.3514, 0.7392, 0.6552], ["Y", 0.367, 0.2398, 0.4104], ["O", 0.0719, 0.4107, 0.3497], ["O", 0.9457, 0.7366, 0.3073], ["Y", 0.1287, 0.997, 0.6555], ["O", 0.7995, 0.3113, 0.6009], ["Y", 0.2591, 0.1646, 0.7759], ["O", 0.5047, 0.027, 0.8454], ["O", 0.8678, 0.9527, 0.5273], ["Y", 0.2881, 0.9807, 0.5378], ["O", 0.9568, 0.2176, 0.631], ["O", 0.3003, 0.2111, 0.499], ["O", 0.2747, 0.2205, 0.6756], ["O", 0.2463, 0.9085, 0.6316], ["Y", 0.6934, 0.5139, 0.791], ["Y", 0.4705, 0.6236, 0.4386], ["O", 0.5844, 0.9758, 0.5927], ["O", 0.6122, 0.7747, 0.3735], ["O", 0.4403, 0.5705, 0.5304], ["Ta", 0.4642, 0.7178, 0.7123], ["O", 0.0028, 0.1445, 0.4287], ["O", 0.2989, 0.3429, 0.3572], ["Y", 0.3422, 0.4051, 0.273], ["Y", 0.5231, 0.3122, 0.6793], ["O", 0.5603, 0.8292, 0.8951], ["Y", 0.7931, 0.0121, 0.6054], ["O", 0.1693, 0.4706, 0.825], ["Y", 0.4763, 0.9201, 0.4161], ["O", 0.8757, 0.1831, 0.309], ["Y", 0.1287, 0.6835, 0.6436], ["O", 0.2124, 0.754, 0.809], ["O", 0.5036, 0.9651, 0.3157], ["O", 0.6531, 0.3661, 0.513], ["O", 0.6104, 0.4868, 0.613], ["O", 0.0387, 0.6965, 0.7234], ["O", 0.5328, 0.6995, 0.7842], ["O", 0.3397, 0.5278, 0.7186], ["O", 0.3602, 0.6067, 0.2869], ["O", 0.7941, 0.7372, 0.7665], ["Ta", 0.9165, 0.5602, 0.3229], ["Y", 0.7448, 0.7334, 0.3188], ["Y", 0.0629, 0.8512, 0.3871], ["O", 0.4741, 0.3706, 0.7683], ["Y", 0.3697, 0.4848, 0.8137], ["Y", 0.1676, 0.3447, 0.6711], ["Y", 0.8432, 0.285, 0.6905], ["O", 0.0612, 0.467, 0.6917], ["O", 0.5739, 0.5163, 0.261], ["Y", 0.7003, 0.9884, 0.3139], ["O", 0.5658, 0.8295, 0.4806], ["Y", 0.6224, 0.3502, 0.301], ["O", 0.5987, 0.7464, 0.6604], ["Y", 0.802, 0.495, 0.5801], ["Y", 0.3538, 0.0239, 0.3078], ["O", 0.1345, 0.2811, 0.2547], ["Y", 0.6273, 0.1643, 0.538], ["Y", 0.4736, 0.3999, 0.5368], ["O", 0.7329, 0.4838, 0.7068], ["O", 0.5822, 0.5632, 0.8646], ["O", 0.1243, 0.852, 0.4765], ["O", 0.0739, 0.9784, 0.7468], ["Y", 0.4612, 0.9969, 0.6636], ["Y", 0.4511, 0.7567, 0.5623], ["O", 0.196, 0.061, 0.3575], ["O", 0.4602, 0.0475, 0.4794], ["O", 0.8986, 0.601, 0.5031], ["Y", 0.0322, 0.259, 0.8316], ["O", 0.8437, 0.7624, 0.4355], ["O", 0.4756, 0.1596, 0.601], ["O", 0.7577, 0.0601, 0.7027], ["Y", 0.0537, 0.5391, 0.7775], ["O", 0.6646, 0.8193, 0.2529], ["O", 0.1122, 0.006, 0.564], ["O", 0.233, 0.9905, 0.8354], ["Y", 0.2188, 0.6367, 0.3448], ["Y", 0.7011, 0.8024, 0.8486], ["H", 0.6882, 0.8269, 0.2133], ["H", 0.4126, 0.2218, 0.2128], ["H", 0.4464, 0.6824, 0.2755], ["H", 0.5974, 0.5372, 0.2214], ["H", 0.5793, 0.5286, 0.9024], ["H", 0.5302, 0.8931, 0.8876], ["H", 0.9678, 0.891, 0.9012], ["H", 0.9048, 0.5712, 0.8736]]}, "structure_after_r2scan": {"lattice_angstrom": [[11.46, 0.0, 0.0], [-5.73, 9.924, 0.0], [0.0, 0.0, 23.513]], "sites_fractional": [["Mo", 0.1119, 0.603, 0.059], ["Se", 0.7785, 0.2676, 0.9889], ["Se", 0.7796, 0.27, 0.1311], ["Mo", 0.2786, 0.934, 0.0594], ["Se", 0.9458, 0.6027, 0.988], ["Se", 0.946, 0.6028, 0.1303], ["Mo", 0.1113, 0.1017, 0.06], ["Se", 0.775, 0.7675, 0.9897], ["Se", 0.7786, 0.7672, 0.1297], ["Mo", 0.2783, 0.4344, 0.0602], ["Se", 0.9447, 0.1019, 0.9889], ["Se", 0.9446, 0.1013, 0.1311], ["Mo", 0.4453, 0.7687, 0.0601], ["Se", 0.1116, 0.4341, 0.9889], ["Se", 0.1111, 0.4367, 0.13], ["Mo", 0.4435, 0.2661, 0.0596], ["Se", 0.1132, 0.9359, 0.9893], ["Se", 0.1115, 0.9342, 0.1303], ["Mo", 0.6098, 0.6001, 0.0602], ["Se", 0.278, 0.268, 0.9889], ["Se", 0.2774, 0.2679, 0.1303], ["Mo", 0.7772, 0.9357, 0.0601], ["Se", 0.4436, 0.6012, 0.9893], ["Se", 0.4446, 0.6015, 0.131], ["Mo", 0.6123, 0.1032, 0.0608], ["Se", 0.2805, 0.7689, 0.9882], ["Se", 0.2776, 0.7678, 0.1306], ["Mo", 0.7808, 0.4358, 0.0593], ["Se", 0.4456, 0.1009, 0.9887], ["Se", 0.4435, 0.0992, 0.1305], ["Mo", 0.9451, 0.7681, 0.0591], ["Se", 0.6109, 0.4331, 0.9896], ["Se", 0.6128, 0.4329, 0.1296], ["Mo", 0.9445, 0.2677, 0.06], ["Se", 0.6112, 0.9377, 0.9902], ["Se", 0.6114, 0.9359, 0.1313], ["O", 0.536, 0.4785, 0.4449], ["Ta", 0.3638, 0.9495, 0.8051], ["O", 0.9067, 0.9343, 0.6571], ["O", 0.0415, 0.5443, 0.5772], ["Y", 0.0845, 0.178, 0.3404], ["O", 0.9192, 0.5912, 0.8323], ["O", 0.9395, 0.7265, 0.6118], ["Y", 0.9577, 0.8272, 0.5268], ["O", 0.4138, 0.24, 0.25], ["Y", 0.9115, 0.0197, 0.7403], ["Y", 0.7535, 0.5277, 0.4394], ["O", 0.2858, 0.7866, 0.5449], ["Y", 0.6901, 0.1084, 0.7872], ["O", 0.8307, 0.426, 0.2692], ["O", 0.7237, 0.0831, 0.4071], ["Y", 0.8013, 0.9567, 0.4438], ["O", 0.9043, 0.9721, 0.3494], ["O", 0.7379, 0.554, 0.3425], ["Ta", 0.9917, 0.3591, 0.5606], ["O", 0.3271, 0.6934, 0.43], ["O", 0.5165, 0.2348, 0.3537], ["O", 0.8389, 0.4269, 0.386], ["O", 0.9334, 0.8593, 0.8726], ["O", 0.8199, 0.0305, 0.8218], ["Y", 0.1272, 0.6534, 0.4852], ["O", 0.8538, 0.193, 0.5256], ["Y", 0.7818, 0.7053, 0.6714], ["O", 0.1616, 0.3587, 0.5687], ["Y", 0.0101, 0.3794, 0.2656], ["O", 0.8915, 0.3216, 0.7895], ["O", 0.3698, 0.054, 0.7402], ["O", 0.2529, 0.2985, 0.8423], ["O", 0.6341, 0.212, 0.7145], ["O", 0.4907, 0.9018, 0.7475], ["Y", 0.1072, 0.174, 0.5161], ["O", 0.0342, 0.425, 0.4832], ["O", 0.0548, 0.6555, 0.3916], ["O", 0.0809, 0.2317, 0.7466], ["O", 0.0799, 0.6031, 0.279], ["Y", 0.0474, 0.825, 0.8002], ["O", 0.2856, 0.8778, 0.3625], ["Y", 0.9173, 0.2938, 0.4086], ["O", 0.3685, 0.7597, 0.6556], ["Y", 0.3871, 0.2651, 0.4104], ["O", 0.0946, 0.4278, 0.3507], ["O", 0.9625, 0.7551, 0.313], ["Y", 0.142, 0.0101, 0.6575], ["O", 0.8137, 0.3289, 0.6014], ["Y", 0.2799, 0.1825, 0.7769], ["O", 0.5206, 0.0321, 0.8491], ["O", 0.8863, 0.9736, 0.5298], ["Y", 0.3042, 0.0007, 0.539], ["O", 0.9695, 0.2351, 0.6321], ["O", 0.3177, 0.2309, 0.4998], ["O", 0.2893, 0.2352, 0.6773], ["O", 0.265, 0.9287, 0.6325], ["Y", 0.7149, 0.5244, 0.7894], ["Y", 0.4908, 0.6501, 0.4421], ["O", 0.5999, 0.9973, 0.5939], ["O", 0.6233, 0.8069, 0.3755], ["O", 0.4579, 0.5935, 0.5326], ["Ta", 0.4826, 0.7367, 0.7115], ["O", 0.0223, 0.1668, 0.4319], ["O", 0.3132, 0.3594, 0.3551], ["Y", 0.3486, 0.4212, 0.2711], ["Y", 0.5391, 0.33, 0.6785], ["O", 0.5495, 0.7911, 0.8931], ["Y", 0.8064, 0.029, 0.6077], ["O", 0.1913, 0.4921, 0.8241], ["Y", 0.4952, 0.9388, 0.4165], ["O", 0.8945, 0.2009, 0.3132], ["Y", 0.1476, 0.7032, 0.6428], ["O", 0.2278, 0.769, 0.8132], ["O", 0.5298, 0.9977, 0.3143], ["O", 0.6655, 0.3847, 0.5141], ["O", 0.6249, 0.5069, 0.6142], ["O", 0.0652, 0.7226, 0.7238], ["O", 0.5629, 0.7151, 0.7793], ["O", 0.3558, 0.548, 0.719], ["O", 0.374, 0.6259, 0.2846], ["O", 0.8157, 0.7489, 0.7678], ["Ta", 0.9307, 0.5758, 0.3267], ["Y", 0.7716, 0.7603, 0.3343], ["Y", 0.0939, 0.8738, 0.3873], ["O", 0.4939, 0.3891, 0.7672], ["Y", 0.3938, 0.5078, 0.8135], ["Y", 0.1831, 0.3622, 0.6718], ["Y", 0.8564, 0.3047, 0.6917], ["O", 0.0765, 0.4851, 0.6913], ["O", 0.5712, 0.5227, 0.2484], ["Y", 0.7185, 0.0062, 0.3167], ["O", 0.5854, 0.8545, 0.484], ["Y", 0.6312, 0.3796, 0.2892], ["O", 0.6154, 0.769, 0.6574], ["Y", 0.8168, 0.5135, 0.5809], ["Y", 0.3791, 0.0541, 0.3085], ["O", 0.1423, 0.2941, 0.2519], ["Y", 0.6421, 0.1823, 0.5383], ["Y", 0.4879, 0.4201, 0.5379], ["O", 0.7566, 0.5001, 0.7043], ["O", 0.6084, 0.5756, 0.8627], ["O", 0.1379, 0.8711, 0.4775], ["O", 0.0905, 0.9987, 0.7497], ["Y", 0.4773, 0.0156, 0.6656], ["Y", 0.4667, 0.778, 0.5645], ["O", 0.2195, 0.0836, 0.359], ["O", 0.4748, 0.0661, 0.479], ["O", 0.9116, 0.6195, 0.5029], ["Y", 0.0548, 0.2828, 0.8311], ["O", 0.8382, 0.7708, 0.4344], ["O", 0.4931, 0.179, 0.6027], ["O", 0.7714, 0.0781, 0.7043], ["Y", 0.0749, 0.5601, 0.7769], ["O", 0.6924, 0.8272, 0.2586], ["O", 0.1282, 0.0234, 0.566], ["O", 0.2517, 0.0082, 0.8381], ["Y", 0.2371, 0.6571, 0.3455], ["Y", 0.7221, 0.8118, 0.8468], ["H", 0.7321, 0.8456, 0.2212], ["H", 0.3987, 0.23, 0.2096], ["H", 0.4616, 0.7016, 0.2754], ["H", 0.613, 0.615, 0.2354], ["H", 0.6013, 0.5372, 0.8999], ["H", 0.5218, 0.8571, 0.8853], ["H", 0.9954, 0.9288, 0.8978], ["H", 0.9267, 0.5848, 0.8729]]}, "definitions": "The barrier for holes is the channel's valence edge less the insulator's, and that for electrons is the insulator's conduction edge less the channel's. By our own rule, the glass's valence edge passes over one filled level for every 20 anions, which in oxides usually puts it 0.2 to 0.7 eV under the highest, and with nitrogen can put it further. Its conduction edge passes over up to as many empty levels that are spread over fewer than ten atoms.", "run_times": ["r²SCAN and HSE06 on the channel in our DFT code, 2 runs (3 to 12 atoms): 10 to 58 s each on 16 vCPUs (AMD EPYC).", "melt, quench and vibrations of the glass with PET-MAD, 6 runs (99 atoms): 1,136 to 1,350 s each on 4 vCPUs (AMD EPYC, Intel Xeon).", "r²SCAN relaxation of the glass in our DFT code, 6 runs (99 atoms): 85 to 481 s each on 16 vCPUs (AMD EPYC, Intel Xeon).", "levels of the glass in our DFT code, once with HSE06 and twice with dielectric-dependent PBE0, 6 runs (99 atoms): 173 to 335 s each on 16 vCPUs (AMD EPYC).", "melt and quench of the film with PET-MAD, 16 runs (126 atoms): 772 to 1,404 s each on 4 vCPUs (AMD EPYC, Intel Xeon).", "relaxation of the sheet on the film with PET-MAD and D3, 16 runs (162 atoms): 324 to 1,175 s each on 4 vCPUs (AMD EPYC, Intel Xeon).", "r²SCAN+rVV10 relaxation of the stack in our DFT code, 16 runs (162 atoms): 83 to 150 s each on 16 vCPUs (AMD EPYC)."]}